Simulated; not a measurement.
{"formula": "IrSiTe", "space_group": "P2_1/c", "property": "Seebeck coefficient against doping and temperature", "of": {"carriers": "electrons"}, "method": {"name": "Boltzmann equation at a constant relaxation time, on r²SCAN's bands with spin–orbit coupling", "program": "The DFT code and BoltzTraP2 26.3.1", "known_error": "In our only tests with gaps over 1 eV in r²SCAN, on three oxides and TiCoSb, whose gaps reach 2.2 eV, it fell short of all 14 measured coefficients, typically by a third."}, "notes": ["BoltzTraP2 interpolated the bands from 568 k-points that symmetry leaves distinct, and misses further points near the edges by about 3 meV.", "Each mass is that of one parabolic band with as many electrons and the same conductivity or Seebeck coefficient. Those are of the electrons alone, and count the undoped crystal's own among them.", "The values without an axis are for grains of all orientations side by side. In so low a symmetry the axes are the conductivity's principal ones, which are found anew at each doping and temperature.", "While one sign of carrier conducts, the coefficient depends on how the relaxation time changes with energy, and not on its length. The second set of values has scattering in proportion to the density of states, which in doped crystals missed measurements by more, nearly always falling short, and sometimes had the wrong sign.", "Doping only moves the Fermi level in the static crystal's bands, which is crude at 10²¹ per cm³. Phonon drag and polarons are left out, and whether the crystal can be so doped or so heated isn't calculated."], "caution": "Some of these results are doubtful; see the notes after them.", "structure": {"cell": {"a": 6.358, "b": 6.289, "c": 6.363, "beta": 113.54}, "sites": [["Ir", "4e", 0.2108, 0.016, 0.2058], ["Si", "4e", 0.143, 0.1477, 0.8328], ["Te", "4e", 0.3405, 0.6191, 0.1417]], "relaxed_in": "r²SCAN", "starting_structure": "a calculated one from the Alexandria database"}, "values": {"net_doping_per_cm3": [1e+18, 1e+19, 1e+20, 1e+21], "seebeck_coefficient_microvolt_per_K": {"300 K": [-594, -399, -226, -99], "600 K": [-726, -528, -334, -157], "900 K": [-525, -575, -381, -190]}, "seebeck_coefficient_with_scattering_by_density_of_states_microvolt_per_K": {"300 K": [-489, -293, -120, -26], "600 K": [-611, -414, -224, -82], "900 K": [-319, -485, -296, -129]}, "seebeck_coefficient_by_axis_microvolt_per_K": {"best conducting": {"300 K": [-567, -372, -200, -120], "600 K": [-747, -550, -358, -177], "900 K": [-612, -596, -400, -204]}, "second": {"300 K": [-596, -401, -225, -83], "600 K": [-714, -516, -322, -144], "900 K": [-534, -565, -371, -182]}, "third": {"300 K": [-637, -441, -261, -87], "600 K": [-711, -513, -316, -140], "900 K": [-404, -553, -362, -173]}}, "conductivity_over_relaxation_time_1e18_per_ohm_m_s": {"300 K": [0.025, 0.25, 2.6, 25], "600 K": [0.024, 0.24, 2.4, 21], "900 K": [0.026, 0.2, 2.0, 18]}, "conductivity_over_relaxation_time_by_axis_1e18_per_ohm_m_s": {"best conducting": {"300 K": [0.03, 0.3, 2.9, 30], "600 K": [0.027, 0.27, 2.7, 27], "900 K": [0.03, 0.25, 2.5, 25]}, "second": {"300 K": [0.025, 0.26, 2.7, 25], "600 K": [0.023, 0.23, 2.3, 20], "900 K": [0.024, 0.19, 1.9, 17]}, "third": {"300 K": [0.018, 0.19, 2.2, 21], "600 K": [0.021, 0.21, 2.1, 17], "900 K": [0.023, 0.16, 1.6, 14]}}, "undoped_seebeck_coefficient_microvolt_per_K": {"600 K": 399, "900 K": 251}, "undoped_seebeck_coefficient_with_scattering_by_density_of_states_microvolt_per_K": {"600 K": 634, "900 K": 399}, "undoped_seebeck_coefficient_by_axis_microvolt_per_K": {"best conducting": {"600 K": 704, "900 K": 452}, "second": {"600 K": 295, "900 K": 229}, "third": {"600 K": -254, "900 K": -127}}, "undoped_conductivity_over_relaxation_time_1e18_per_ohm_m_s": {"600 K": 0.00025, "900 K": 0.019}, "undoped_conductivity_over_relaxation_time_by_axis_1e18_per_ohm_m_s": {"best conducting": {"600 K": 0.00038, "900 K": 0.027}, "second": {"600 K": 0.00021, "900 K": 0.017}, "third": {"600 K": 0.00015, "900 K": 0.013}}, "undoped_carriers_of_each_sign_per_cm3": {"600 K": 3300000000000000.0, "900 K": 3.2e+17}, "fermi_level_above_the_conduction_band_bottom_eV": {"300 K": [-0.1, -0.04, 0.03, 0.15], "600 K": [-0.28, -0.16, -0.03, 0.11], "900 K": [-0.48, -0.31, -0.13, 0.07]}, "conductivity_mass_in_electron_masses": {"300 K": [1.1, 1.1, 1.1, 1.1], "600 K": [1.2, 1.2, 1.2, 1.3], "900 K": [1.4, 1.4, 1.4, 1.5]}, "seebeck_mass_in_electron_masses": {"300 K": [2.2, 2.2, 2.6, 3.5], "600 K": [3.0, 3.0, 3.1, 3.3], "900 K": [3.0, 3.0, 3.0, 2.9]}, "highest_power_factor_over_relaxation_time_1e10_W_per_m_K2_s": {"300 K": 25, "600 K": 53, "900 K": 66}, "doping_at_that_power_factor_per_cm3": {"300 K": 8e+20, "600 K": 1e+21, "900 K": 1e+21}, "seebeck_coefficient_at_that_power_factor_microvolt_per_K": {"300 K": -112, "600 K": -160, "900 K": -190}, "gap_of_these_bands_eV": 1.11}, "ground_state": {"method": "r²SCAN", "program": "dft", "energy_above_hull_meV_per_atom": 0, "magnetic_order": "none"}, "notes_on_the_results": {"notes": ["The undoped crystal's own electrons and holes change the coefficient by 10 μV/K or more up to 10¹⁸ per cm³ at 900 K, and the second set's often at heavier doping and lower temperature too. Those values hang on the gap, and on giving electrons and holes the same relaxation time. r²SCAN usually makes a gap too narrow. HSE06 gives these bands a gap of 1.51 eV.", "The bands have a gap of 1.11 eV, against a gap of 1.13 eV without spin–orbit coupling.", "Within 0.3 eV of their bottom, the conduction bands have minima at Γ (one valley), at the zone-boundary point k = (0.5, 0.5, −0.5) (one valley, 0.06 eV higher), at a point near k = (0.13, 0.38, −0.42) (4 valleys, 0.07 eV higher) and at the zone-boundary point k = (0.5, 0.5, −0.5) (one valley, 0.16 eV higher). Here k is in the reciprocal axes of the conventional cell. Valleys with a barrier of under 15 meV between them count as one.", "The undoped values hang on the gap, and the coefficient above all on the assumption that electrons and holes have the same relaxation time. At 600 K they hold only for a perfect crystal, since a real one's defects can outnumber so few carriers. At 600 K the coefficient can be tens of μV/K off, since the sums count no state over 18 kT from the Fermi level. At 300 K the gap is too wide for the sums to give them.", "The highest power factor is sought among the dopings of 10¹⁷ to 10²¹ per cm³ that give the coefficient the carriers' own sign, and leave the Fermi level within 0.5 eV of the gap. At 900 K it is still rising at one of those limits.", "The remaining notes are on the crystal's structure and ground state.", "Without spin–orbit coupling, a narrow gap in r²SCAN of a compound of Sb, Te, Hg or Tl can be too wide as well as too narrow."]}, "run_times": {"this_property": ["r²SCAN+SOC single point with band energies, 5 runs (12 atoms, 40 k-points): from 26 s (bands at 60 k-points) to 46 s (bands at 146 k-points) on 16 vCPUs, summing to 3.1 min.", "BoltzTraP2, band interpolation and Boltzmann transport (12 atoms, 10 bands, 568 irreducible k-points): 10 s on 4 vCPUs (AMD EPYC).", "BoltzTraP2, band interpolation and search for valleys (12 atoms, 10 bands, 568 irreducible k-points): 6 s on 4 vCPUs (AMD EPYC).", "Together these used 51 vCPU-minutes."]}}